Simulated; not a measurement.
{"formula": "Co2P3O10", "space_group": "P-1", "property": "band gap", "method": {"name": "HSE06, without phonons or spin–orbit coupling", "program": "dft", "known_error": "In our tests on 44 magnetic insulators of 3d metals, HSE06 missed the measured gap, mostly an edge of absorption, by 0.7 eV on average, and was usually too wide."}, "notes": ["HSE06 can hold up moments and open a false gap in a compound that is really a metal, as many with one d electron or a mixed valence are.", "Coordinates of k are in the reciprocal axes of the conventional cell.", "The remaining notes are on the crystal's structure and ground state.", "r²SCAN+U can choose the wrong magnetic order, or give one to a crystal that really has none."], "caution": "The crystal's structure or ground state is in some doubt; see the notes after the results.", "values": {"band_gap_eV": 1.4, "gap_type": "indirect, but nearly direct", "valence_top_at": "zone-boundary point k = (0.5, −0.5, 0)", "conduction_bottom_at": "Γ", "least_direct_gap_eV": 1.43, "least_direct_gap_at": "zone-boundary point k = (0.5, −0.5, 0)", "sizes_of_the_largest_moments_within_atomic_spheres_μB": {"Co": 3.01, "O": 0.16}}, "structure": {"cell": {"a": 7.734, "b": 7.763, "c": 9.861, "alpha": 88.29, "beta": 116.52, "gamma": 118.84}, "sites": [["Co", "2i", 0.2905, 0.284, 0.494], ["Co", "2i", 0.2945, 0.8152, 0.012], ["P", "2i", 0.1693, 0.5459, 0.2444], ["P", "2i", 0.1846, 0.9308, 0.2569], ["P", "2i", 0.2029, 0.0832, 0.7508], ["O", "2i", 0.0664, 0.1141, 0.8246], ["O", "2i", 0.0734, 0.6386, 0.8225], ["O", "2i", 0.0451, 0.8905, 0.627], ["O", "2i", 0.1621, 0.7286, 0.3086], ["O", "2i", 0.333, 0.5145, 0.3848], ["O", "2i", 0.2377, 0.5996, 0.1214], ["O", "2i", 0.2474, 0.9583, 0.1295], ["O", "2i", 0.3137, 0.2719, 0.7015], ["O", "2i", 0.3401, 0.1004, 0.3977], ["O", "2i", 0.3813, 0.0604, 0.898]], "relaxed_in": "r²SCAN+U (U = 2.3 eV on Co)", "starting_structure": "a calculated one from the Materials Project"}, "ground_state": {"method": "r²SCAN+U", "program": "dft", "energy_above_hull_meV_per_atom": 52, "band_gap_eV": 0.51, "magnetic_order": "antiferromagnetic", "kind_of_order_is_decided_in_this_method": false}, "notes_on_the_results": {"notes": ["The remaining notes are on the crystal's structure and ground state.", "The crystal's relaxation moved far from the starting structure.", "Another structure of this formula, one from the Materials Project in space group P2_1/m, lies 26 meV per atom below the crystal."]}, "run_times": {"this_property": ["HSE06 single point with band energies (30 atoms, 3×3×3 k-mesh, bands at 9 k-points, spin-polarised): 2.5 min on 32 vCPUs (AMD EPYC)."]}}